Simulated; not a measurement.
{"material": "amorphous Ni₅₀B₃₀W₂₀", "nominal_atomic_percent": {"B": 30.0, "Ni": 50.0, "W": 20.0}, "how_its_cells_were_made": "The learned potential PET-MAD-S 1.6 cooled 6 melts of about 100 atoms (starting temperature 3800 to 4200 K) at 100 to 120 K/ps, with its pressure corrected to DFT's, to 45% of their starting temperature, and then to 300 K in a few ps. VASP, in r²SCAN at one k-point, without spin, then relaxed each glass's atoms and volume at 0 K. So fast a quench leaves more disorder than a real glass has, and the composition may really crystallise or unmix.", "cells": 6, "density": {"method": "The volume that VASP's r²SCAN gave after the learned potential's quench.", "known_error": "Against 31 measured amorphous metals it was 3% high on average, and its root-mean-square error in a change was 9%.", "g_per_cm3": 11.3}, "resistivity": {"method": "Calculated by the Kubo–Greenwood formula, in r²SCAN without spin, by our plane-wave PAW DFT code, at 500 eV on a shifted 3×3×3 mesh. The formula's delta function is broadened to a half-width of 0.1 eV at 1/e of its height. The cells' conductivities are averaged over the axes and then over the cells. The structure is VASP's relaxed one, with no thermal motion, so the temperature enters only by the Fermi function. Spin–orbit coupling, localisation beyond the cell, and a real sample's impurities, voids and surfaces are left out.", "known_error": "It narrowly missed our bar on 93 measured amorphous metals with under 40% of Mn, Fe and Co. It was about 10% low on average, and the root-mean-square error of the logarithm was 26% (32% among films), against 53% for one constant. By a split made afterwards, the 71 that are based on transition metals give 21% against 28%, with 83% of clearly different pairs in the right order, where our bar is 85%. All ten that measure over 300 µΩ cm came out at 0.4 to 0.7 of that. Only one of the 93 held nitrogen, and none was a boride or phosphide of an early transition metal.", "numerical_tests": "In tests on other cells, a 4×4×4 mesh moved seven resistivities by −2 to +7%. In PBEsol, 200 atoms moved three glasses' by about 1%, and raised a better conductor's by 19%. Our own sum on VASP's matrix elements agreed within 3% in three cells, in r²SCAN and PBEsol.", "cautions": ["Some of these results are doubtful; see the notes after them."], "at_300_k_microohm_cm": 167.0, "its_standard_error_over_the_cells": 5.0, "by_cell_microohm_cm": {"1": 175.0, "2": 169.0, "3": 156.0, "4": 155.0, "5": 162.0, "6": 188.0}, "at_other_broadenings_microohm_cm": {"0.05 eV": 174.0, "0.2 eV": 162.0, "0.4 eV": 156.0}, "notes_on_the_results": {"cautions": ["In cells 1 and 6, the program found no broadening at which the conductivity is level at 300 K.", "Among the checked alloys that were calculated at 100 to 200 µΩ cm, one constant did as well as this method (22%), so a small difference from another such alloy may not be real."]}}, "thermal_conductivity": {"method": "The electrons' part is from the same Kubo–Greenwood sums, in r²SCAN without spin, by our plane-wave PAW DFT code. The vibrations' part is by the harmonic theory of Allen and Feldman, in r²SCAN without spin, by our plane-wave PAW DFT code. That relaxed the atoms of cells 1 and 2 again, and found the force constants by perturbation theory, at 500 eV and Γ with the levels smeared by 0.2 eV. They were interpolated to 4×4×4 wavevectors, and the theory's delta function was given a standard deviation of 0.75 to 0.76 meV. The structure is frozen at every temperature. Anharmonicity and the long free paths of sound waves are left out.", "known_error": "It failed our check on 17 totals from laboratories, with a root-mean-square error of the logarithm of 44%, against 42% for a guess from one resistivity for all. Without one paper's three Fe–Sn films, whose values are indirect, those are 27 and 39%. By a split made afterwards, the seven non-magnetic ones, all bulk glasses of Zr or Pd, give 9 and 15%, but are too few to judge by. The electrons' part has the resistivity's error. In five non-magnetic glasses the vibrations' part was 0.4 to 0.8 of what the measured total leaves after the Wiedemann–Franz law. Only room temperature was compared.", "total_at_300_k_w_per_m_k": 5.05, "electrons_part_at_300_k_w_per_m_k": 4.43, "their_lorenz_number_v2_per_k2": 2.46e-08, "vibrations_part_at_300_k_w_per_m_k": 0.62, "total_by_temperature_w_per_m_k": {"100 K": 1.91, "150 K": 2.74, "200 K": 3.52, "250 K": 4.29, "300 K": 5.05, "400 K": 6.56, "500 K": 8.07, "600 K": 9.59}}, "thermopower": {"method": "The same Kubo–Greenwood sums, in r²SCAN without spin, by our plane-wave PAW DFT code.", "known_error": "It isn't converged in the mesh or the broadening, and halving or doubling that flipped its sign in about a third of 270 alloys. In three papers' nine glasses, eight of them based on Ca or Ga, its sign was right, and its root-mean-square error was 4 µV/K, against 6 for guessing zero. It didn't follow their changes with composition.", "at_300_k_microvolt_per_k": 2.3, "its_standard_error_over_the_cells": 2.0, "at_other_broadenings_microvolt_per_k": {"0.05 eV": 1.0, "0.2 eV": 2.1}}, "density_of_states": {"method": "Our sums over the same levels, in r²SCAN without spin, by our plane-wave PAW DFT code, each broadened by exp(−x²/s²) with s = 0.15 eV, and counting both spins.", "known_error": "It wasn't checked against measurements. A measured Sommerfeld coefficient is larger than the bare one, by the electrons' coupling to vibrations and spins.", "at_the_fermi_level_per_ev_and_atom": 0.57, "bare_sommerfeld_coefficient_mj_per_k2_and_mole_of_atoms": 1.3, "by_depth_below_the_fermi_level_per_ev_and_atom": {"0.5 eV": 0.82, "1 eV": 1.2, "1.5 eV": 1.4, "2 eV": 1.33, "2.5 eV": 1.32, "3 eV": 1.37, "3.5 eV": 1.28, "4 eV": 1.04, "4.5 eV": 0.82, "5 eV": 0.61, "5.5 eV": 0.44, "6 eV": 0.36, "6.5 eV": 0.33, "7 eV": 0.28, "7.5 eV": 0.15, "8 eV": 0.13}}, "thermodynamics": {"method": "Our harmonic sums over the modes of cells 1 and 2, in r²SCAN without spin, by our plane-wave PAW DFT code, at constant volume and with no part for electrons or spins.", "known_error": "They weren't checked against measurements. They leave out anharmonicity, expansion, the glass transition and the configurational entropy.", "heat_capacity_j_per_g_k": {"100 K": 0.155, "150 K": 0.215, "200 K": 0.255, "250 K": 0.282, "300 K": 0.3, "400 K": 0.322, "500 K": 0.334, "600 K": 0.342}, "vibrational_entropy_at_300_k_j_per_k_and_mole_of_atoms": 24.8, "zero_point_energy_mev_per_atom": 52.8}, "run_times": ["r²SCAN ground state and Kubo–Greenwood sums in our DFT code, 6 runs (100 atoms): 88 to 151 s each on 16 vCPUs (AMD EPYC).", "r²SCAN relaxation, perturbation theory and Allen–Feldman sums in our DFT code, 2 runs (100 atoms): 482 to 495 s each on 16 vCPUs (AMD EPYC)."]}